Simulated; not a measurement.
{"formula": "WFe2", "space_group": "P6_3/mmc", "property": "Bader charges", "method": {"name": "r²SCAN, with Bader's analysis of the density", "program": "our DFT code", "known_error": "In our tests on over 100 crystals, our DFT code's and VASP's mean charges of an element differed by 0.01 e in the median, and by about 0.3 e at most, in perchlorates, where our DFT code's match a calculation with all the electrons."}, "notes": ["A Bader charge is not an oxidation state: in a salt it's usually smaller, and in an alloy it also counts how the atoms share the space.", "Our own script averages the atoms' charges, and gives any maximum of the density on a bond between two like atoms of a non-metal or metalloid to those atoms.", "Electrons between the atoms, as in an electride, count as an atom's unless the density has a maximum there.", "The values leave out spin–orbit coupling.", "The remaining notes are on the crystal's structure and ground state.", "r²SCAN puts the magnetic metals Cr, Fe and Co too low in energy beside many of their compounds, so one that has been made can seem unstable, most of all where that element is among its competing phases.", "r²SCAN can give a metal moments that are too large, or that the real one lacks, and can choose the wrong order."], "values": {"mean_charges_e": {"W": 0.23, "Fe": -0.11}, "mean_basin_volumes_Å3": {"W": 16.4, "Fe": 11.2}}, "structure": {"cell": {"a": 4.785, "c": 7.806}, "sites": [["W", "4f", "1/3", "2/3", 0.06], ["Fe", "2a", 0, 0, 0], ["Fe", "6h", 0.8301, 0.6602, 0.25]], "relaxed_in": "r²SCAN", "starting_structure": "a calculated one from the Materials Project"}, "ground_state": {"method": "r²SCAN", "program": "our DFT code", "energy_above_hull_meV_per_atom": 133, "magnetic_order": "ferromagnetic"}, "run_times": {"this_property": ["Our DFT code, r²SCAN single point with Bader charges (12 atoms, 847 k-points, spin-polarised): 25 s on 16 vCPUs (AMD EPYC)."]}}